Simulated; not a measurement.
{"formula": "Mg2HgCdSe4", "space_group": "I-42m", "property": "electric field gradients and quadrupole couplings", "method": {"name": "r²SCAN+rVV10", "program": "dft", "known_error": "These runs use's own PAW data, which differ from the ground state's."}, "notes": ["The gradients are for atoms at rest. Vzz is the tensor's principal value of largest size. A coupling is the size of eQVzz/h, for the isotope's tabulated quadrupole moment Q (Stone, IAEA, INDC(NDS)-0833, 2021).", "Spin–orbit coupling is left out, which can move the gradients at and beside Hg. In our tests it moved some heavy elements' by next to nothing, and Bi's in Bi₂Se₃ by over half.", "We haven't compared a gradient at Hg with measurement, so the known error doesn't cover it.", "The remaining notes are on the crystal's structure and ground state.", "The gap in r²SCAN+rVV10 is typically 20 to 30% too narrow, by our tests.", "With spin–orbit coupling a gap in r²SCAN+rVV10 is usually too narrow, so it needn't be nearer the real one than the gap without."], "caution": "Some of these results are doubtful; see the notes after them.", "values": {"sites": {"Mg": {"Vzz_1e21_V_per_m2": 0.32, "asymmetry": 0.0, "isotope": "25Mg", "quadrupole_coupling_size_MHz": 1.54, "highest_NQR_line_MHz": 0.462}, "Hg": {"Vzz_1e21_V_per_m2": -1.87, "asymmetry": 0.0, "Vzz_axis": "along c", "isotope": "201Hg", "quadrupole_coupling_size_MHz": 17.5, "highest_NQR_line_MHz": 8.75}, "Cd": {"Vzz_1e21_V_per_m2": -1.35, "asymmetry": 0.0}, "Se": {"Vzz_1e21_V_per_m2": 10.6, "asymmetry": 0.82}}}, "structure": {"cell": {"a": 6.044, "c": 11.96}, "sites": [["Mg", "4d", 0, 0.5, 0.25], ["Hg", "2a", 0, 0, 0], ["Cd", "2b", 0, 0, 0.5], ["Se", "8i", 0.2481, 0.2481, 0.3685]], "relaxed_in": "r²SCAN+rVV10", "starting_structure": "a calculated one from the Alexandria database"}, "ground_state": {"method": "r²SCAN+rVV10", "program": "dft", "energy_above_hull_meV_per_atom": 26, "magnetic_order": "none"}, "notes_on_the_results": {"notes": ["Where the asymmetry is near 1, Vzz's sign and axis say little."]}, "run_times": {"this_property": ["r²SCAN+rVV10 single point with electric field gradients (8 atoms, 200 k-points): 14 s on 4 vCPUs (Intel Xeon)."]}}